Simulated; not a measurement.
{"formula": "CuSO4", "space_group": "P2_1/m", "property": "magnetic ground state among collinear orders", "method": {"name": "r²SCAN+U+rVV10 (U = 3 eV on Cu)", "program": "dft", "known_error": "It can choose the wrong order, or give one to a crystal that really has none, and on three antiferromagnets of divalent Cu in our tests, r²SCAN with a U made the strongest coupling 1.3 to 1.9 times the measured one. Its competing phases and elements may have used any of our builds. Put on one zero, their energies agreed within 0.13 meV per atom in nine of ten, but about one magnetic run in fifty ended in another state."}, "notes": ["The moments are spins alone, and a site's is that within a sphere whose radius is about 0.4 of its atom's shortest bond.", "A label such as O3 counts that element's sites, in the structure's order.", "In our tests on ten oxides and oxychlorides of divalent Cu, the gap in r²SCAN with a U missed measured ones by 0.4 eV on average, and was from 1.0 too narrow to 0.4 too wide."], "caution": "Some of these results are doubtful; see the notes after them.", "values": {"magnetic_order": "antiferromagnetic", "kind_of_order_is_decided_in_this_method": true, "net_moment_μB_per_formula_unit": 0.0, "site_moments_μB": {"Cu": [0.69, -0.69], "O3": [0.05, -0.05]}, "list_of_orders": [{"order": "the ground state's order (spins opposed in all of the Cu–Cu pairs at 3.35 Å, none at 4.65 Å and all at 4.68 Å)", "energy_meV_per_magnetic_atom": -3.9}, {"order": "spins opposed in all of the Cu–Cu pairs at 3.35 Å, all at 4.65 Å and all at 4.68 Å", "energy_meV_per_magnetic_atom": -3.5}, {"order": "spins opposed in all of the Cu–Cu pairs at 3.35 Å, none at 4.65 Å and none at 4.68 Å", "energy_meV_per_magnetic_atom": -3.4}, {"order": "spins opposed in all of the Cu–Cu pairs at 3.35 Å, all at 4.65 Å and none at 4.68 Å", "energy_meV_per_magnetic_atom": -3.1}, {"order": "parallel spins", "energy_meV_per_magnetic_atom": 0}]}, "structure": {"cell": {"a": 4.679, "b": 6.72, "c": 4.65, "beta": 85.86}, "sites": [["Cu", "2a", 0, 0, 0], ["S", "2e", 0.3655, 0.25, 0.1831], ["O", "2e", 0.2336, 0.25, 0.8872], ["O", "2e", 0.6765, 0.25, 0.1598], ["O", "4f", 0.2467, 0.064, 0.3157]], "relaxed_in": "r²SCAN+U+rVV10 (U = 3 eV on Cu)", "starting_structure": "a calculated one from the Open Quantum Materials Database"}, "ground_state": {"method": "r²SCAN+U+rVV10", "program": "dft", "energy_above_hull_meV_per_atom": 107}, "notes_on_the_results": {"notes": ["By their coarse meshes of k-points, the list's energies can be several meV off.", "The crystal lies 107 meV per atom above another structure of this formula, a measured one (COD 9009830) in space group Pnma.", "Spins are opposed in all of the Cu–Cu pairs at 3.36 Å and in none at 4.65 Å. The spins form alternating (120) layers, 2.7 Å apart.", "This is the lowest state found from 13 collinear starts. The list's distances and energies, per Cu, are from rougher runs with fewer k-points, on the structure relaxed from parallel spins. With the two compared states relaxed and with the full k-points, this state lies 4.3 meV per Cu below parallel spins. The list leaves out further states, from −1.7 up.", "The electrons with a U may settle in several states, and this is the lowest that a search found in this cell."]}}